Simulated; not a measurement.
{"formula": "Nb3Cr3C", "space_group": "Fd-3m", "property": "surface energy and work function", "of": {"face": "(1 0 0)", "termination": "half a plane of Cr2C2, with 2 Cr at 0.54 Å beneath it as cut"}, "method": {"name": "r²SCAN on a slab", "program": "dft", "known_error": "In our r²SCAN tests, work functions were 0.2 eV too low on average and up to 0.7 (37 faces of 16 crystals), and five elements' mean surface energies within 21% of measurement; compounds' are untested."}, "notes": ["The slab has no spin, so any moment that Cr would take up at the face is left out.", "The surface stress is rough: in our test on one face of a metal, it went from 0.8 to 1.9 N/m with the mesh and the thickness.", "The cut leaves half of one plane on each side, and a face that ends in a whole plane can have very different values.", "The cut breaks 27.2 Nb–Cr (2.80 to 2.93 Å), 18.2 Nb–Nb (3.02 to 3.13 Å), 9.1 Cr–Cr (2.46 Å) and 9.1 Nb–C (2.18 Å) bonds per nm², for the two new faces together.", "The slab is bare and stoichiometric. A learned potential (PET-OMat) chose its cut and starting positions, from which r²SCAN relaxed it. A reconstruction may have been missed, and no other thickness was tried.", "The remaining notes are on the crystal's structure and ground state.", "r²SCAN puts the magnetic metals Cr, Fe and Co too low in energy beside many of their compounds, so one that has been made can seem unstable, most of all where that element is among its competing phases."], "values": {"surface_energy_J_per_m2": 3.42, "work_function_eV": 4.45, "tensile_surface_stress_averaged_over_directions_N_per_m": 0.1, "outer_atoms_move_out_from_slab_middle_A": {"Cr": -0.39, "C": -0.2}}, "structure": {"origin_choice": 2, "cell": {"a": 11.498}, "sites": [["Nb", "48f", 0.4326, 0.125, 0.125], ["Cr", "16c", 0, 0, 0], ["Cr", "32e", 0.2034, 0.2034, 0.2034], ["C", "16d", 0.5, 0.5, 0.5]], "relaxed_in": "r²SCAN", "starting_structure": "a calculated one from the Materials Project", "slab": {"atoms": 56, "thickness_A": 11.5, "surface_cell": {"a": 8.13, "b": 8.13, "gamma": 90.0}}}, "ground_state": {"method": "r²SCAN", "program": "dft", "energy_above_hull_meV_per_atom": 139, "magnetic_order": "none"}, "notes_on_the_results": {"notes": ["Another cut of this face gives 3.38 J/m², as the mean of its two sides.", "Another cut of this face gives 3.4 J/m², as the mean of its two sides."]}, "run_times": {"this_property": ["The learned potential PET-OMat, first guess at the structure, which DFT may not use (28 atoms): 7 s on 4 vCPUs (AMD EPYC).", "The learned potential PET-OMat, screening and relaxations of candidate slabs, 4 runs: from 71 s to 3.6 min (both of those: at most 112 atoms, 1 face) on 16 vCPUs, summing to 9.5 min.", "r²SCAN relaxation in a fixed cell (56 atoms, 25 k-points, cell with vacuum, 8 steps): 4.2 min on 4 vCPUs (AMD EPYC 9R45).", "r²SCAN relaxation in a fixed cell (84 atoms, 20 k-points, cell with vacuum, 10 steps): 3.6 min on 16 vCPUs (AMD EPYC).", "r²SCAN single point, 2 runs (cell with vacuum): 51 s (56 atoms, 49 k-points) and 91 s (84 atoms, 35 k-points) on 16 vCPUs (AMD EPYC).", "r²SCAN single point, 2 runs (28 atoms): 2.5 min (490 k-points) and 5.0 min (560 k-points) on 4 vCPUs.", "r²SCAN relaxation in a fixed cell, 4 runs (cell with vacuum): from 1.7 min (56 atoms, 25 k-points, 7 steps) to 7.6 min (84 atoms, 20 k-points, 11 steps) on 16 vCPUs (AMD EPYC), summing to 13 min.", "r²SCAN single point, 5 runs: from 75 s (56 atoms, 49 k-points, cell with vacuum) to 2.9 min (84 atoms, 35 k-points, cell with vacuum) on 16 vCPUs (AMD EPYC), summing to 8.6 min.", "Together these used 11 vCPU-hours.", "These runs were for 6 cuts of its faces together."]}}